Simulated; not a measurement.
{"formula": "Na2Pd3Sn2", "space_group": "R-3m", "property": "relaxed structure and formation energy", "method": {"name": "r²SCAN", "program": "dft", "known_error": "On alloys and other crystals with few anions or none in our tests, it missed measured formation enthalpies by 0.05 eV per atom and volumes by 1.5% on average. Its competing phases and elements may have used any of our builds. Put on one zero, their energies agreed within 0.13 meV per atom in nine of ten, but about one magnetic run in fifty ended in another state."}, "notes": ["A learned potential took the relaxation's first steps, and DFT finished it. No distortion of lower symmetry was looked for, except any that an order of spins or orbitals brings, so the crystal may be unstable against one.", "The values with spin–orbit coupling rest on a further run, with no atom moved. All the others leave it out.", "The hull is built from a list of measured and predicted phases of these elements, in the same method. Most of those were relaxed by a learned potential and then loosely by DFT, which in a few left the potential's cell as it was.", "In our tests the cohesive energies of 22 transition metals missed by 0.4 eV per atom on average, and a compound carries its elements' errors in proportion.", "The states at the Fermi level are averaged over about 0.1 eV.", "A label such as Pd1 counts that element's sites, in the structure's order.", "The formation energy is relative to bcc Na, fcc Pd (ferromagnetic in r²SCAN, unlike the real metal; the moments lower that metal by about 10 meV per Pd atom) and grey Sn.", "Our list of phases has no other structure of this formula, so none was compared.", "r²SCAN puts grey tin, the reference for Sn, about 0.1 eV per atom too far below white tin, the metal (against the real difference in Mehl et al., arXiv:2010.07168). So a metal's formation energy can be about 0.1 eV too high for each Sn atom, as our fit to measured intermetallics also finds, with a wide scatter. That changes its energy above the hull only where elemental Sn is a competing phase."], "values": {"formation_energy_eV_per_atom": -0.446, "energy_above_hull_meV_per_atom": 2, "cohesive_energy_eV_per_atom": 3.44, "band_gap_eV": 0.0, "states_at_fermi_level_per_eV_per_atom": 0.33, "unenhanced_sommerfeld_coefficient_mJ_per_K2_per_mol_of_atoms": 0.77, "density_g_per_cm3": 7.18, "volume_Å3_per_atom": 19.92, "magnetic_order": "none", "formation_energy_with_spin_orbit_eV_per_atom": -0.442, "band_gap_with_spin_orbit_eV": 0.0, "states_at_fermi_level_with_spin_orbit_per_eV_per_atom": 0.33, "dimensions_of_bonding": 3, "is_polar": false, "nearest_neighbours_Å": {"Pd–Sn": 2.65, "Pd–Pd": 2.94, "Na–Na": 3.04}, "neighbours": {"Na": "3 Na at 3.04 Å, 5 Pd (1 at 3.09, 3 at 3.20 and 1 at 3.29 Å) and 3 Sn at 3.13 Å", "Pd1": "6 Pd at 2.94 Å, 6 Sn at 3.00 Å and 2 Na at 3.09 Å", "Pd2": "4 Sn (3 at 2.65 and 1 at 2.70 Å), 3 Pd at 2.94 Å and 4 Na (3 at 3.20 and 1 at 3.29 Å)", "Sn": "7 Pd (3 at 2.65, 1 at 2.70 and 3 at 3.00 Å) and 3 Na at 3.13 Å"}, "shortest_distances_of_other_pairs_Å": {"Sn–Sn": 3.88}, "lowest_mixture_of_other_formulas": [{"formula": "NaPdSn", "space_group": "Pnma", "share_of_atoms": 0.571, "formation_energy_eV_per_atom": -0.437, "structure_is_by_analogy": true}, {"formula": "Na2Pd3Sn", "space_group": "P4_332", "share_of_atoms": 0.286, "formation_energy_eV_per_atom": -0.43, "structure_is_from": "our own calculations"}, {"formula": "Pd2Sn", "space_group": "Pnma", "share_of_atoms": 0.143, "formation_energy_eV_per_atom": -0.528, "structure_is_from": "the Materials Project"}], "energy_above_that_mixture_meV_per_atom": 2}, "structure": {"cell": {"a": 4.585, "c": 22.982}, "sites": [["Na", "6c", 0, 0, 0.1343], ["Pd", "3a", 0, 0, 0], ["Pd", "6c", 0, 0, 0.2774], ["Sn", "6c", 0, 0, 0.395]], "relaxed_in": "r²SCAN", "before_relaxation": {"source": "a calculated one from the Alexandria database", "space_group": "C2/m", "cell": {"a": 8.073, "b": 4.612, "c": 8.096, "beta": 108.69}, "sites": [["Na", "4i", 0.1342, 0, 0.4039], ["Pd", "2a", 0, 0, 0], ["Pd", "4i", 0.2756, 0, 0.8253], ["Sn", "4i", 0.3948, 0, 0.1823]]}}, "notes_on_the_results": {"notes": ["The crystal's relaxation began in space group C2/m with 7 atoms in the primitive cell, and ended within 0.03 Å of the higher symmetry of space group R-3m.", "The relaxed crystal is itself among the listed phases, one from Alexandria.", "No lower state came from starting with parallel spins."]}, "run_times": {"relaxation_and_ground_state": ["The learned potential PET-MAD, first guess at the structure, which DFT may not use (7 atoms): 11 s on 4 vCPUs (AMD EPYC).", "r²SCAN single point, 4 runs (7 atoms): from 13 s (256 k-points, light settings) to 36 s (256 k-points, spin-polarised, light settings) on 4 vCPUs (Intel Xeon), summing to 91 s.", "r²SCAN relaxation, 2 runs (7 atoms, 7 steps): 13 s (256 k-points) and 36 s (720 k-points) on 16 vCPUs (Intel Xeon).", "r²SCAN single point with band energies (7 atoms, 375 k-points, bands at 392 k-points): 14 s on 16 vCPUs (Intel Xeon).", "r²SCAN single point with density of states (7 atoms, 147 k-points, 1,176-point k-mesh for the density of states): 8 s on 16 vCPUs (Intel Xeon).", "r²SCAN+SOC single point with density of states (7 atoms, 147 k-points, 1,176-point k-mesh for the density of states): 30 s on 16 vCPUs (Intel Xeon).", "Together these used 34 vCPU-minutes."]}}